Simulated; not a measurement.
{"formula": "BaYCuS3", "space_group": "Cmcm", "property": "band gap under pressure", "method": {"name": "r²SCAN, from cells of slightly less and more volume with the shape and atoms relaxed, at 0 K", "program": "dft", "known_error": "In our tests of r²SCAN on nine mostly stiff crystals without moments, the gap's dE/d ln V was on average 1.0 eV from the measured one and its dE/dP 7 meV per GPa, though a soft crystal's error per GPa can be many times that."}, "notes": ["The remaining notes are on the crystal's structure and ground state.", "r²SCAN puts Cu's and Ag's filled d levels too high, so such a compound's gap is typically 0.6 to 1.1 eV too narrow, and can close."], "caution": "Some of these results are doubtful; see the notes after them.", "values": {"gap_slope_with_pressure_meV_per_GPa": -13.7, "gap_slope_with_log_volume_eV": 0.79, "least_direct_gap_slope_with_log_volume_eV": -0.03, "hydrostatic_bulk_modulus_GPa": 58.0}, "structure": {"cell": {"a": 4.012, "b": 13.524, "c": 10.242}, "sites": [["Ba", "4c", 0, 0.256, 0.25], ["Y", "4a", 0, 0, 0], ["Cu", "4c", 0, 0.5322, 0.25], ["S", "4c", 0, 0.9347, 0.25], ["S", "8f", 0, 0.3687, 0.5644]], "relaxed_in": "r²SCAN", "starting_structure": "a calculated one from the Materials Project"}, "ground_state": {"method": "r²SCAN", "program": "dft", "energy_above_hull_meV_per_atom": 0, "band_gap_eV": 1.41, "magnetic_order": "none"}, "notes_on_the_results": {"notes": ["With 2% less and more volume (steps of 0.02 in ln V), and the shape and atoms relaxed, the pressure changes by +1.21 and −1.11 GPa, which is a bulk modulus of 58.0 GPa. Each 1% of volume changes a by 0.27%, b by 0.42% and c by 0.31%.", "The r²SCAN gap changes by −18 meV when squeezed and by +14 meV when stretched, so dE/d ln V is 0.79 eV and dE/dP is −13.7 meV per GPa.", "The least direct gap changes by 0 meV when squeezed and by −1 meV when stretched, so its dE/d ln V is −0.03 eV and its dE/dP is 0.5 meV per GPa.", "A slope of under 1 eV in the volume is within the method's error, so even its sign is unsure."]}, "run_times": {"this_property": ["r²SCAN relaxation in a fixed cell, 6 runs (12 atoms, 144 k-points): from 8 s (2 steps) to 14 s (4 steps) on 16 vCPUs (AMD EPYC), summing to 65 s.", "r²SCAN single point with band energies, 3 runs (12 atoms, 48 k-points, bands at 31 k-points): 14 s each on 4 vCPUs (AMD EPYC), summing to 42 s.", "Together these used 20 vCPU-minutes."]}}